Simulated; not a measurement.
{"formula": "MgCo4O8", "space_group": "C2/m", "property": "magnetic ground state among collinear orders", "method": {"name": "r²SCAN+U (U = 2.3 eV on Co)", "program": "dft", "known_error": "On oxides and halides with a U in our tests, it told rightly whether a magnet has a net moment or is an antiferromagnet in 158 of 184, missed measured ordered moments by 0.3 μB on average, and gave an order to 10 of 11 that really have none. Its competing phases and elements may have used any of our builds. Put on one zero, their energies agreed within 0.13 meV per atom in nine of ten, but about one magnetic run in fifty ended in another state."}, "notes": ["The moments are spins alone, and a site's is that within a sphere whose radius is about 0.4 of its atom's shortest bond.", "A label such as Co3 counts that element's sites, in the structure's order.", "In our tests on oxides, the gap in r²SCAN with a U missed measured ones by 0.5 eV on average, and was about as often too wide as too narrow.", "With a U, an order of the d orbitals can distort a crystal far more than it really does."], "caution": "Some of these results are doubtful; see the notes after them.", "values": {"magnetic_order": "antiferromagnetic", "kind_of_order_is_decided_in_this_method": true, "net_moment_μB_per_formula_unit": 0.0, "site_moments_μB": {"Co3": [1.0, -1.0]}, "list_of_orders_from_another_structure_or_filling": [{"order": "the ground state's order (spins opposed in all of the Co3–Co3 pairs at 2.80 Å, all at 4.84 Å and none at 5.13 Å)", "energy_meV_per_magnetic_atom": -0.3}, {"order": "spins opposed in all of the Co3–Co3 pairs at 2.80 Å, all at 4.84 Å and all at 5.13 Å", "energy_meV_per_magnetic_atom": 0}, {"order": "spins opposed in all of the Co3–Co3 pairs at 2.80 Å, none at 4.84 Å and all at 5.13 Å", "energy_meV_per_magnetic_atom": 10.5}, {"order": "spins opposed in all of the Co3–Co3 pairs at 2.80 Å, none at 4.84 Å and none at 5.13 Å", "energy_meV_per_magnetic_atom": 10.5}]}, "structure": {"cell": {"a": 9.672, "b": 5.593, "c": 5.794, "beta": 123.2}, "sites": [["Mg", "2a", 0, 0, 0], ["Co", "2c", 0, 0, 0.5], ["Co", "2d", 0, 0.5, 0.5], ["Co", "4f", 0.25, 0.25, 0.5], ["O", "4i", 0.2331, 0, 0.6928], ["O", "4i", 0.2616, 0, 0.2931], ["O", "8j", 0.0201, 0.2455, 0.295]], "relaxed_in": "r²SCAN+U (U = 2.3 eV on Co)", "starting_structure": "a calculated one from the Alexandria database"}, "ground_state": {"method": "r²SCAN+U", "program": "dft", "energy_above_hull_meV_per_atom": 97}, "notes_on_the_results": {"notes": ["By their coarse meshes of k-points, the list's energies can be several meV off.", "The runs in the list of orders had another structure, spin state or filling of the orbitals than the ground state, so their energies don't measure the coupling of its spins.", "The crystal's structure is within 0.1 Å of space group R-3m.", "The crystal's relaxation began in space group R-3m with 13 atoms in the primitive cell, and didn't keep that symmetry.", "Spins are opposed in all of the Co3–Co3 pairs at 2.80 Å.", "This is the lowest state found from 16 collinear starts. The list's distances and energies, per magnetic atom, are from rougher runs with fewer k-points, on the structure to which parallel spins first relaxed. With the full k-points, and relaxed only where that promised a gain, this state lies 21 meV per magnetic atom below parallel spins. Relaxing this order promised next to no gain, so its structure is the one to which the parallel start relaxed. The list leaves out further states, from +13.9 up. The atoms that count as magnetic here are half of the Co.", "Parallel spins gain 181 meV per magnetic atom when they are relaxed from the opposed order's symmetrised structure and larger moments. That shifts atoms by up to 0.09 Å, and the gain includes any tilts or other moves that come with it. The comparison of the orders is with that state.", "The electrons with a U may settle in several states, and this is the lowest that a search found in this cell. The orbitals with a U have less symmetry than the starting structure, and the atoms were free to follow. A run that starts from free atoms' orbitals, with high parallel spins, ends instead in a metal with moments of 2.7 μB. That lies 361 meV per atom above the lowest state that a search of the orbitals finds, with both on a starting guess that a learned potential had relaxed and DFT hadn't."]}}